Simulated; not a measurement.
{"series": "Binding of C₃H₄N₂, to give Ru(III) with n × imidazole, at a net charge of +3", "what_changes": "the number of ligands, n", "about": "These values are gathered from the members' own records, and the series may have further members that aren't given here. A pair of members is compared in the methods that have both. The methods disagree on it if two put it in opposite orders, each by more than any stated margin, and it's otherwise too close to tell if one is within that margin. Signs are counted likewise. A percentage is null where the mean size is within the margin. Agreement between methods doesn't show that they're right.", "quantities": [{"quantity": "log₁₀ K of binding, with 12 outer waters", "methods_and_checks": ["Single points in def2-TZVPD and SMD water, with any CCSD(T) in a local approximation (DLPNO) and near its basis limit, on B3LYP-D4's structures and vibrations of the lowest forms that a learned potential proposed, at 25 °C. Any CCSD(T) has ωB97M-V's outer waters. All methods share their arrangements, which scatter by about 6 kJ/mol a solute, so small differences between members may be chance. Against 553 binding constants that were measured, or follow from measured constants, ωB97M-V's values with 12 outer waters were 2.5 powers of ten off on average (50% of their mean size), with a mean error of +1.8. The other methods' average misses were: PBE0-D3(BJ) 3.3, r²SCAN-D4 2.9, CCSD(T) 2.5 (on 131). Between like-charged cases that differ only in the ion or the ligand, the 2741 changes were off by 67% of their measured mean size, and 92% of the 1754 of a power of ten or more had the right sign. Within one oxidation state, the 2708 changes were off by 67% of their measured mean size, and 92% of the 1736 of a power of ten or more had the right sign. The check of ωB97M-V, whose marks were 2 powers of ten, 50% and 85%, was missed."], "members": [{"member": "n = 1", "note": "[Ru(H₂O)₆]³⁺ + C₃H₄N₂ ⇌ [Ru(C₃H₄N₂)(H₂O)₅]³⁺ + H₂O.", "ωB97M-V": 8.2, "PBE0-D3(BJ)": 7.8, "r²SCAN-D4": 7.8}, {"member": "n = 2", "note": "[Ru(C₃H₄N₂)(H₂O)₅]³⁺ + C₃H₄N₂ ⇌ [Ru(C₃H₄N₂)₂(H₂O)₄]³⁺ + H₂O.", "ωB97M-V": 9.6, "PBE0-D3(BJ)": 9.2, "r²SCAN-D4": 9.3}, {"member": "n = 3", "note": "[Ru(C₃H₄N₂)₂(H₂O)₄]³⁺ + C₃H₄N₂ ⇌ [Ru(C₃H₄N₂)₃(H₂O)₃]³⁺ + H₂O.", "ωB97M-V": 7.9, "PBE0-D3(BJ)": 9.9, "r²SCAN-D4": 8.3}], "agreement": {"margin": 0.5, "all methods": {"on_each_member's_sign": {"agree": 3, "disagree": 0}, "on_each_pair's_order": {"agree": 1, "disagree": 1, "too_close_to_tell": 1}}, "PBE0-D3(BJ) against ωB97M-V": {"on_each_member's_sign": {"agree": 3, "disagree": 0}, "on_each_pair's_order": {"agree": 1, "disagree": 1, "too_close_to_tell": 1}, "mean_difference": 0.4, "mean_absolute_difference_as_percent_of_the_mean_size": 10.9, "mean_absolute_difference_in_changes_between_members_as_percent_of_their_mean_size": 141.2}, "r²SCAN-D4 against ωB97M-V": {"on_each_member's_sign": {"agree": 3, "disagree": 0}, "on_each_pair's_order": {"agree": 2, "disagree": 0, "too_close_to_tell": 1}, "mean_difference": -0.1, "mean_absolute_difference_as_percent_of_the_mean_size": 4.3, "mean_absolute_difference_in_changes_between_members_as_percent_of_their_mean_size": 47.1}}}, {"quantity": "log₁₀ K of binding, with no outer waters", "methods_and_checks": ["Single points in def2-TZVPD and SMD water, with any CCSD(T) in a local approximation (DLPNO) and near its basis limit, on B3LYP-D4's structures and vibrations of the lowest forms that a learned potential proposed, at 25 °C. Each species' form was chosen by ωB97M-V, allowing for outer waters, and so needn't be its lowest without them, or in another method. Against 553 binding constants that were measured, or follow from measured constants, ωB97M-V's values with no outer waters were 9.3 powers of ten off on average (185% of their mean size), with a mean error of +9.3. The other methods' average misses were: PBE0-D3(BJ) 10.0, r²SCAN-D4 10.1, LC-ωPBE-D3(BJ) 10.4, CCSD(T) 9.1 (on 188). Between like-charged cases that differ only in the ion or the ligand, the 2741 changes were off by 121% of their measured mean size, and 93% of the 1754 of a power of ten or more had the right sign. Within one oxidation state, the 2708 changes were off by 120% of their measured mean size, and 93% of the 1736 of a power of ten or more had the right sign. The check of ωB97M-V, whose marks were 2 powers of ten, 50% and 85%, was missed."], "members": [{"member": "n = 1", "note": "[Ru(H₂O)₆]³⁺ + C₃H₄N₂ ⇌ [Ru(C₃H₄N₂)(H₂O)₅]³⁺ + H₂O.", "ωB97M-V": 12.0, "PBE0-D3(BJ)": 12.9, "r²SCAN-D4": 12.7, "LC-ωPBE-D3(BJ)": 13.1}, {"member": "n = 2", "note": "[Ru(C₃H₄N₂)(H₂O)₅]³⁺ + C₃H₄N₂ ⇌ [Ru(C₃H₄N₂)₂(H₂O)₄]³⁺ + H₂O.", "PBE0-D3(BJ)": 12.2, "r²SCAN-D4": 11.9, "LC-ωPBE-D3(BJ)": 12.4}, {"member": "n = 3", "note": "[Ru(C₃H₄N₂)₂(H₂O)₄]³⁺ + C₃H₄N₂ ⇌ [Ru(C₃H₄N₂)₃(H₂O)₃]³⁺ + H₂O.", "PBE0-D3(BJ)": 10.9, "r²SCAN-D4": 10.7, "LC-ωPBE-D3(BJ)": 11.4}]}, {"quantity": "the product's shortest bond from the centre to that ligand, in Å", "methods_and_checks": ["B3LYP-D4 in C-PCM water, with no outer waters. Each species' form was chosen by ωB97M-V, allowing for outer waters, and so needn't be its lowest without them, or in another method."], "members": [{"member": "n = 1", "note": "In [Ru(C₃H₄N₂)(H₂O)₅]³⁺.", "B3LYP-D4": 2.0}, {"member": "n = 2", "note": "In [Ru(C₃H₄N₂)₂(H₂O)₄]³⁺.", "B3LYP-D4": 2.004}, {"member": "n = 3", "note": "In [Ru(C₃H₄N₂)₃(H₂O)₃]³⁺.", "B3LYP-D4": 2.01}]}]}